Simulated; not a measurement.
{"formula": "Na3Al(HPO4)(PO4)(OH)", "space_group": "C2/m", "property": "lattice thermal conductivity", "of": {"temperature_K": 300}, "method": {"name": "the phonons' Boltzmann equation with three-phonon, four-phonon and isotope scattering, and wave-like tunnelling between branches, on forces from r²SCAN", "program": "The DFT code, phono3py 4.13 and FourPhonon 1.3, with our own scripts for the force constants", "known_error": "In our tests near 300 K, some in PBEsol, crystals that were too anharmonic for this method or had imaginary modes came out at 0.3 to 4 times the measured value."}, "notes": ["The crystal is taken as perfectly ordered, and any mixing of its elements on one kind of site, as in a solid solution, would usually lower the conductivity, and greatly if their masses differ widely.", "An element's sites are numbered in the order in which the structure lists them.", "Wavevectors q are in the reciprocal axes of the conventional cell.", "The remaining notes are on the crystal's structure and ground state.", "The gap in r²SCAN is typically 20 to 30% too narrow, by our tests."], "caution": "Some of these results are doubtful; see the notes after them.", "values": {"conductivity_W_per_m_K": null}, "structure": {"cell": {"a": 15.23, "b": 7.046, "c": 7.018, "beta": 96.65}, "sites": [["Na", "4e", 0.25, 0.25, 0], ["Na", "4h", 0, 0.2349, 0.5], ["Na", "4i", 0.3874, 0, 0.7866], ["Al", "4f", 0.25, 0.25, 0.5], ["H", "4i", 0.0612, 0, 0.8971], ["H", "4i", 0.1916, 0, 0.6789], ["P", "4i", 0.1201, 0, 0.207], ["P", "4i", 0.3782, 0, 0.2752], ["O", "4i", 0.0264, 0, 0.2604], ["O", "4i", 0.1197, 0, 0.9791], ["O", "4i", 0.2414, 0, 0.6059], ["O", "4i", 0.3338, 0, 0.0697], ["O", "4i", 0.4781, 0, 0.2876], ["O", "8j", 0.1511, 0.321, 0.6163], ["O", "8j", 0.1715, 0.1799, 0.2733]], "relaxed_in": "r²SCAN", "starting_structure": "a calculated one from the Materials Project"}, "ground_state": {"method": "r²SCAN", "program": "dft", "energy_above_hull_meV_per_atom": 0, "magnetic_order": "none"}, "notes_on_the_results": {"notes": ["The conductivity isn't settled, since the calculation gives its phonons a mean width of 8.8% of their frequencies, which is too wide for the method, whose limit is 8%. That width may be the method's error, since the crystal has stiff bonds, with phonons up to 3776 cm⁻¹, and where such bonds swing, as in a molecular ion, this method can overstate four-phonon scattering. Without four-phonon scattering, whose calculated rates are unsure once they are so high, the mean width would be 4.1%. The fitted force constants give no imaginary phonon.", "The solution itself came to 1.36 W/(m K), as a mean over directions. That and the figures below may be far off, and count as no values. In our tests, crystals that were too anharmonic mostly came out at 0.4 to 0.9 times their measured conductivities, but CuI at 4 times. The force constants were fitted to the forces in 70 randomly displaced supercells, with Born charges found by perturbation theory with r²SCAN.", "By direction, the solution came to 1.43 W/(m K) along a, 1.47 along b and 1.20 along c, and its principal values are 1.17, 1.44 and 1.47. The lowest lies 11° from the normal to a and b.", "The heat capacity is 2.38 MJ/(m³ K). In displacements as large as classical thermal motion's, the cubic forces are 15% of the harmonic ones. The strongest bonds set that figure, which says little of a loosely held atom. Over all the modes, most of which carry little heat, the phonons' widths are on average 8.8% of their frequencies, and would be 4.1% without four-phonon scattering. Four-phonon collisions make 24% of the scattering of those that carry the heat.", "Half of the heat is carried by phonons below 83 cm⁻¹, and nine tenths below 418, in a spectrum that reaches 3776 and whose widest gap runs from 1282 to 2928. Half is carried by free paths of over 2.2 nm, in modes that hold 1.2% of the heat capacity. Half is carried by phonons that are faster than 2.8 km/s, and half by those that live longer than 0.93 ps. These medians follow whichever modes still carry the heat, so more scattering can raise them.", "By frequency, in steps of 50 cm⁻¹ from zero, the shares of the heat are 29, 26, 10, 7, 5, 4, 3, 6, 3 and 4%, with 4% above 500. By branch, counted from the lowest at each wavevector, the first 6 carry 7, 14, 15, 14, 5 and 2%, and the other 96 together 44%.", "These are the 8 modes with the largest shares of the heat on this mesh of 150 wavevectors, each with its number of equivalent wavevectors, its frequency, speed and lifetime, and their joint share: branch 2 at q = (1/3, 0, 0), ×2, 29 cm⁻¹, 4.0 km/s, 15 ps, 7.3%; branch 4 at q = (1/3, 0, 0), ×2, 48 cm⁻¹, 6.2 km/s, 4.5 ps, 5.2%; branch 3 at q = (0, 0, 1/5), ×2, 38 cm⁻¹, 3.8 km/s, 6.7 ps, 4.2%; branch 3 at q = (1/3, 1/5, −1/5), ×4, 57 cm⁻¹, 3.3 km/s, 3.9 ps, 2.8%; branch 1 at q = (1/3, 0, 0), ×2, 21 cm⁻¹, 2.8 km/s, 11 ps, 2.8%; branch 4 at q = (0, 0, 1/5), ×2, 53 cm⁻¹, 5.2 km/s, 2.3 ps, 2.7%; branch 1 at q = (0, 1/5, 0), ×2, 29 cm⁻¹, 2.9 km/s, 7.0 ps, 2.6%; branch 4 at q = (0, 1/5, 0), ×2, 66 cm⁻¹, 6.2 km/s, 1.2 ps, 2.0%. The modes nearest Γ also stand for the longer waves that the mesh misses, so their shares, and those of the lowest frequencies, depend on the mesh. The four-phonon rates are sampled at random, so the lifetime and share of a mode that is scattered mostly that way can be far off.", "It would be 29% higher without four-phonon scattering, the same with one isotope of each element, and the same by relaxation times, which treat every collision as resisting the flow. Tunnelling between modes gives 50% of it, or 0.69 W/(m K), which is left out of the shares of the heat above. Our own correction for the longest sound waves, which phono3py's mesh samples poorly, gives 7% of the conductivity. In grains of 100 nm, whose walls scatter every phonon, it is 1.29 W/(m K), or 95% as much. That includes 0.69 W/(m K) of tunnelling, which was calculated again with the walls' scattering added to the modes' widths. Of the heat in those grains, tunnelling aside, half is carried below 97 cm⁻¹ and nine tenths below 433, and the lowest three branches carry 32%. With tunnelling, the conductivity within such a grain is 1.32 W/(m K) along a, 1.43 along b and 1.14 along c. Tunnelling isn't calculated again for the mean values without four-phonon scattering and with one isotope of each element, but is held at 0.69 W/(m K).", "By the fitted force constants, the lowest optical mode at Γ is 37 cm⁻¹, with 94% of its kinetic energy on Na (93% on Na1); and the lowest mode of the waves that double the cell, at q = (1, 0, 1/2), is 23 cm⁻¹, with 90% of its kinetic energy on Na (90% on Na1). Under 40 cm⁻¹ the fit can be off by tens of cm⁻¹, and can hide a weak instability. A mode can be low because its atoms are heavy, so these shares needn't show which atom is held most loosely.", "At 300 K its phonons are strongly damped. Heat then also shifts their frequencies, which is left out, and can change the value by a third or more. The widths and the four-phonon share may be too high, and the conductivity too low, since the crystal has stiff bonds, with phonons up to 3776 cm⁻¹, and where such bonds swing, as in a molecular ion, this method can overstate four-phonon scattering. Hydrogen's zero-point motion is large, and its effect on the force constants is left out. In our test, r²SCAN gave LiH 1.5 times its measured conductivity, and NaH 3 times a pressed pellet's.", "A separate calculation of its harmonic spectrum, by frozen waves, found no imaginary mode at its own wavevectors."]}, "run_times": {"this_property": ["Drawing of randomly displaced supercells: 4 s on 4 vCPUs (AMD EPYC).", "r²SCAN single point, 74 runs: from 8 s (102 atoms, 4 k-points) to 30 s (170 atoms, 4 k-points) on 16 vCPUs (AMD EPYC), summing to 21 min.", "r²SCAN DFPT permittivity and Born charges with their ground state (34 atoms, 36 k-points, further k-points of its own for the field's response): 22 s on 16 vCPUs (AMD EPYC).", "phono3py and FourPhonon, phonon Boltzmann transport with three-phonon scattering and randomly sampled four-phonon processes, after a fit of force constants to given forces (34 atoms, 150 three-phonon q-points): 13 min on 16 vCPUs (AMD EPYC).", "Together these used 9.3 vCPU-hours."]}}